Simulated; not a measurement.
{"material": "amorphous Zr₀.₇Mg₀.₃O₁.₇ on monolayer WS₂", "family": "amorphous insulators on monolayer channels", "design": {"channel": "WS2", "host": "Zr", "guest": "Mg", "share": 0.3, "nitrogen": 0}, "what": "one periodic stack of amorphous Zr₀.₇Mg₀.₃O₁.₇ and monolayer WS₂, with two interfaces", "formula": "Mg13W12Zr30H8O77S24", "method": "A stack is periodic, with one perfect trigonal prismatic sheet of 12 formula units between the two faces of a film of the insulator. The film was melted and quenched alone by the learned potential PET-MAD, with every mass set to 25 u, and four hydrogens on each face, which extra anions balance (two H₂O in an oxide). Restraints kept it within 21 Å, the anions apart, and each hydrogen on an anion near its face. That potential, with D3's dispersion, laid the sheet on the film and set the stack's height. Then r²SCAN+rVV10 relaxed its atoms for up to about eight steps at Γ, and r²SCAN at one other k-point lined up the sheet and the film's middle by the potentials at their atoms. The insulator's edges are medians over 6 cells of the glass alone, which PET-MAD quenched and r²SCAN relaxed. They are from PBE0 with 1/ε∞ of exact exchange, in one snapshot of PET-MAD's zero-point and 300 K vibrations. The sheet is cut from the 2H crystal, as r²SCAN+rVV10 relaxes that. Its edges are the free sheet's in HSE06, each moved as spin–orbit coupling moves r²SCAN's. The code is our DFT code, but for the crystal, the spin–orbit shifts and the glass's ε∞, which are VASP's.", "check_against_measurements": {"summary": "This method failed its check, against 20 barriers for holes by photoemission on MoS₂ and WS₂ of one or more layers. A change of insulator was 1.31 eV off (root mean square), where 0.5 was allowed and predicting no change gives 1.28. The values were 1.0 eV off, and the worst, one each of TiO₂ and ZnO, 2.5 eV. Three changes of channel on silica were 0.95 eV off, against 0.57. Six conduction edges by internal photoemission were from 0.4 eV too low to 1.4 eV too high. These figures are from before hydrogen was tethered to the anions in the melt. The channel's gap, which the barrier for electrons subtracts, is unchecked, as are the density, the permittivity and the bonds.", "properties": {}}, "caveats": ["The barriers rest on the dipoles of the film's faces, which the potential and the assumed amount of hydrogen set, and the standard errors leave that out. The potential feels no long-range field, and nothing keeps a film unpolarised. So a stack's barriers are for the film's middle, between faces whose own can differ by 2 eV. An insulator that is grown on a sheet may meet it quite differently, and its screening of the sheet's gap isn't included.", "A stack has a gap if r²SCAN gives it over 0.3 eV at its one k-point. The others are averaged in, and the mean is unsound if they are the majority.", "By our own rule, a cell is partly crystallised if its cations' strongest Bragg peak is over half a perfect crystal's. Glassy ones have 0.15 to 0.4 of it, and some lie between.", "The hybrid's gaps of these glasses can miss those of real films by about 2 eV either way. Silica's is 9.9 eV against a measured 8.9 (Afanas'ev and Stesmans, 2000).", "The quick quench leaves defects in some films, such as molecules of water, or silicon with under four anions."], "against_photoemission": "This very pair wasn't compared. In the check's ZrO₂ on monolayer WS₂, the barrier for holes is 0.57 eV below one group's measured value. This design may miss by another amount.", "this_stack": {"electron_barrier_ev": 1.872, "hole_barrier_ev": 1.758, "r2scan_gap_at_one_k_point_ev": 2.385}, "mean_of_all_stacks": {"electron_barrier_ev": 2.061, "hole_barrier_ev": 1.567, "percent_with_a_gap": 100.0}, "partly_crystallised": false, "strongest_bragg_peak_of_the_cations": 0.25, "closest_pair_across_without_hydrogen": {"atoms": "S–O", "angstrom": 2.92}, "hydrogens_on_no_anion": 0, "oxygens_with_two_or_more_hydrogens": 0, "quench_ps": 14.7, "structure_from_learned_potential": {"lattice_angstrom": [[10.97, 0.0, 0.0], [-5.485, 9.5, 0.0], [0.0, 0.0, 24.991]], "sites_fractional": [["W", 0.1699, 0.6707, 0.0558], ["S", 0.8367, 0.3376, 0.9935], ["S", 0.8368, 0.3373, 0.1182], ["W", 0.3382, 0.004, 0.0569], ["S", 0.0035, 0.6719, 0.9937], ["S", 0.0038, 0.6704, 0.119], ["W", 0.1689, 0.1708, 0.0565], ["S", 0.8381, 0.8374, 0.9938], ["S", 0.8357, 0.8366, 0.1186], ["W", 0.3369, 0.5048, 0.0549], ["S", 0.0032, 0.1696, 0.9938], ["S", 0.0029, 0.1709, 0.1188], ["W", 0.5032, 0.8379, 0.055], ["S", 0.1693, 0.5034, 0.9928], ["S", 0.171, 0.5041, 0.1179], ["W", 0.5042, 0.3375, 0.0558], ["S", 0.1716, 0.005, 0.9958], ["S", 0.1702, 0.0044, 0.1193], ["W", 0.6701, 0.6708, 0.0556], ["S", 0.3361, 0.3361, 0.9934], ["S", 0.3371, 0.3384, 0.1174], ["W", 0.8368, 0.0039, 0.0561], ["S", 0.504, 0.6707, 0.9925], ["S", 0.5037, 0.6724, 0.1168], ["W", 0.6699, 0.1705, 0.0559], ["S", 0.3359, 0.8381, 0.9932], ["S", 0.3374, 0.8365, 0.1185], ["W", 0.8372, 0.5046, 0.0561], ["S", 0.503, 0.1705, 0.9937], ["S", 0.5046, 0.1723, 0.1187], ["W", 0.0033, 0.8367, 0.0569], ["S", 0.6704, 0.5041, 0.9933], ["S", 0.6698, 0.5049, 0.1182], ["W", 0.0033, 0.3367, 0.0558], ["S", 0.6712, 0.0049, 0.993], ["S", 0.6692, 0.0034, 0.1181], ["O", 0.0484, 0.6649, 0.5903], ["Zr", 0.7797, 0.663, 0.7591], ["Mg", 0.4377, 0.2165, 0.3156], ["O", 0.321, 0.5251, 0.6296], ["O", 0.7441, 0.4667, 0.7756], ["O", 0.2164, 0.312, 0.5404], ["O", 0.5205, 0.4918, 0.6036], ["O", 0.6198, 0.9875, 0.6898], ["O", 0.7617, 0.3665, 0.6644], ["O", 0.9892, 0.7433, 0.4752], ["Zr", 0.3368, 0.7278, 0.369], ["O", 0.9522, 0.6492, 0.7113], ["Zr", 0.601, 0.3187, 0.4323], ["O", 0.2951, 0.2789, 0.3036], ["O", 0.4329, 0.4234, 0.7067], ["Zr", 0.5256, 0.6356, 0.6677], ["Zr", 0.5779, 0.5236, 0.524], ["O", 0.6381, 0.6727, 0.3203], ["O", 0.5404, 0.0803, 0.6157], ["Zr", 0.4216, 0.8729, 0.7269], ["Mg", 0.5018, 0.6833, 0.7924], ["Zr", 0.1108, 0.1179, 0.3308], ["O", 0.3344, 0.5585, 0.326], ["O", 0.7582, 0.0636, 0.4235], ["Zr", 0.4663, 0.4965, 0.2945], ["O", 0.8346, 0.2156, 0.7228], ["O", 0.6681, 0.7673, 0.7338], ["Zr", 0.219, 0.501, 0.5019], ["O", 0.4247, 0.2346, 0.6392], ["Zr", 0.3047, 0.9958, 0.4096], ["Zr", 0.3076, 0.3293, 0.6173], ["Mg", 0.206, 0.575, 0.7608], ["O", 0.5192, 0.1096, 0.4622], ["Zr", 0.9778, 0.9155, 0.4586], ["O", 0.8368, 0.836, 0.3992], ["O", 0.4473, 0.9487, 0.3721], ["Zr", 0.8939, 0.4574, 0.5406], ["Zr", 0.184, 0.5928, 0.628], ["O", 0.8375, 0.5894, 0.377], ["Zr", 0.8974, 0.6824, 0.6333], ["O", 0.9756, 0.4488, 0.3579], ["O", 0.0201, 0.3156, 0.4705], ["Zr", 0.3211, 0.0251, 0.6346], ["Zr", 0.84, 0.7445, 0.3283], ["O", 0.8662, 0.0915, 0.6055], ["Mg", 0.5531, 0.1469, 0.5407], ["O", 0.4752, 0.3393, 0.824], ["Mg", 0.5998, 0.4018, 0.658], ["Mg", 0.6402, 0.6926, 0.424], ["O", 0.9224, 0.6477, 0.2814], ["O", 0.873, 0.8397, 0.6047], ["O", 0.7657, 0.2557, 0.5604], ["O", 0.0569, 0.4251, 0.5726], ["O", 0.5944, 0.4015, 0.3004], ["O", 0.4212, 0.549, 0.4984], ["O", 0.3167, 0.501, 0.8058], ["O", 0.9374, 0.0241, 0.5126], ["Mg", 0.033, 0.2738, 0.7159], ["Mg", 0.1479, 0.4287, 0.3524], ["O", 0.0208, 0.4496, 0.7976], ["O", 0.0974, 0.9039, 0.6676], ["Zr", 0.8796, 0.2625, 0.4111], ["Mg", 0.1241, 0.8125, 0.293], ["O", 0.2109, 0.081, 0.7824], ["Zr", 0.0103, 0.0326, 0.6417], ["O", 0.8152, 0.3355, 0.2495], ["Zr", 0.7363, 0.1757, 0.6418], ["O", 0.3175, 0.8049, 0.6488], ["O", 0.3965, 0.6715, 0.7203], ["Mg", 0.2809, 0.172, 0.5198], ["Zr", 0.7453, 0.8937, 0.5554], ["Zr", 0.8868, 0.4346, 0.7393], ["O", 0.7106, 0.6061, 0.6773], ["O", 0.7162, 0.7442, 0.5023], ["O", 0.5506, 0.8889, 0.7896], ["O", 0.194, 0.0974, 0.5932], ["O", 0.0398, 0.9194, 0.8842], ["O", 0.4577, 0.5258, 0.2192], ["O", 0.8195, 0.3985, 0.4611], ["O", 0.1177, 0.2199, 0.8799], ["O", 0.0037, 0.9283, 0.2953], ["O", 0.316, 0.8334, 0.4559], ["O", 0.3386, 0.9576, 0.5596], ["Zr", 0.0083, 0.6052, 0.4162], ["Zr", 0.8014, 0.4375, 0.3105], ["O", 0.2043, 0.5598, 0.416], ["O", 0.6078, 0.5026, 0.4419], ["O", 0.5878, 0.786, 0.6107], ["O", 0.1177, 0.2524, 0.7777], ["Zr", 0.561, 0.9495, 0.445], ["O", 0.289, 0.6844, 0.5499], ["Mg", 0.9945, 0.2206, 0.5419], ["O", 0.5999, 0.9438, 0.5254], ["O", 0.4985, 0.3007, 0.5165], ["O", 0.9531, 0.8357, 0.7834], ["O", 0.9257, 0.0211, 0.7124], ["O", 0.512, 0.7628, 0.4099], ["Zr", 0.7442, 0.9834, 0.7478], ["O", 0.0807, 0.4793, 0.6946], ["O", 0.8383, 0.0297, 0.8246], ["O", 0.7054, 0.2795, 0.3709], ["Zr", 0.1848, 0.7961, 0.5184], ["O", 0.1981, 0.9911, 0.4828], ["O", 0.4149, 0.2075, 0.3928], ["O", 0.1343, 0.2427, 0.6611], ["O", 0.1502, 0.7804, 0.3741], ["Mg", 0.1206, 0.37, 0.8385], ["O", 0.2646, 0.7471, 0.289], ["O", 0.7774, 0.5426, 0.5697], ["O", 0.2963, 0.0151, 0.3081], ["O", 0.2283, 0.7688, 0.7672], ["O", 0.6386, 0.6343, 0.8221], ["Zr", 0.3297, 0.3259, 0.774], ["O", 0.3529, 0.0123, 0.7149], ["O", 0.1239, 0.0326, 0.3969], ["O", 0.0716, 0.5801, 0.4919], ["Mg", 0.4554, 0.859, 0.5858], ["Zr", 0.1399, 0.886, 0.748], ["Zr", 0.0496, 0.0615, 0.8329], ["O", 0.0205, 0.2254, 0.3562], ["H", 0.8289, 0.3273, 0.2119], ["H", 0.2879, 0.7037, 0.2605], ["H", 0.4031, 0.4597, 0.1914], ["H", 0.3572, 0.9738, 0.3087], ["H", 0.5999, 0.5475, 0.8423], ["H", 0.7803, 0.0122, 0.8557], ["H", 0.5674, 0.3608, 0.8107], ["H", 0.0809, 0.9422, 0.9193]]}, "structure_after_r2scan": {"lattice_angstrom": [[10.97, 0.0, 0.0], [-5.485, 9.5, 0.0], [0.0, 0.0, 24.991]], "sites_fractional": [["W", 0.1812, 0.7281, 0.0511], ["S", 0.8485, 0.3947, 0.9884], ["S", 0.8479, 0.3946, 0.1139], ["W", 0.3486, 0.0617, 0.0514], ["S", 0.0145, 0.7279, 0.9883], ["S", 0.0149, 0.728, 0.1141], ["W", 0.1802, 0.2278, 0.0511], ["S", 0.8491, 0.8954, 0.9882], ["S", 0.8478, 0.8939, 0.1139], ["W", 0.3486, 0.5619, 0.0505], ["S", 0.0139, 0.228, 0.9887], ["S", 0.0144, 0.2277, 0.1145], ["W", 0.5147, 0.8945, 0.0508], ["S", 0.1808, 0.5609, 0.9882], ["S", 0.1825, 0.5618, 0.1138], ["W", 0.5153, 0.3946, 0.0506], ["S", 0.1821, 0.0624, 0.9892], ["S", 0.1813, 0.0614, 0.1141], ["W", 0.6816, 0.7281, 0.0508], ["S", 0.3473, 0.3938, 0.9878], ["S", 0.3479, 0.3943, 0.1126], ["W", 0.8483, 0.0614, 0.0514], ["S", 0.5152, 0.7284, 0.9877], ["S", 0.5152, 0.7285, 0.1134], ["W", 0.6814, 0.2279, 0.0511], ["S", 0.3477, 0.8949, 0.9883], ["S", 0.3483, 0.8945, 0.1139], ["W", 0.8483, 0.5617, 0.0512], ["S", 0.5148, 0.2274, 0.9881], ["S", 0.5153, 0.2287, 0.1139], ["W", 0.0148, 0.8944, 0.0512], ["S", 0.682, 0.5615, 0.9879], ["S", 0.6814, 0.5615, 0.1137], ["W", 0.0147, 0.3942, 0.0515], ["S", 0.682, 0.0615, 0.9883], ["S", 0.681, 0.061, 0.1139], ["O", 0.0428, 0.649, 0.5919], ["Zr", 0.773, 0.6416, 0.7609], ["Mg", 0.4344, 0.2007, 0.3157], ["O", 0.3159, 0.5108, 0.6298], ["O", 0.7428, 0.4492, 0.7784], ["O", 0.2119, 0.2964, 0.5436], ["O", 0.5134, 0.4788, 0.6022], ["O", 0.6153, 0.9683, 0.6921], ["O", 0.7697, 0.3511, 0.6637], ["O", 0.9863, 0.7301, 0.4767], ["Zr", 0.3328, 0.7128, 0.3719], ["O", 0.9482, 0.6338, 0.7141], ["Zr", 0.5962, 0.3022, 0.4347], ["O", 0.2927, 0.2652, 0.3043], ["O", 0.4083, 0.4057, 0.7064], ["Zr", 0.5205, 0.6159, 0.6692], ["Zr", 0.5646, 0.5092, 0.5222], ["O", 0.6299, 0.65, 0.3307], ["O", 0.5376, 0.064, 0.6181], ["Zr", 0.4164, 0.8544, 0.7288], ["Mg", 0.4955, 0.6641, 0.7944], ["Zr", 0.1064, 0.1045, 0.3313], ["O", 0.3315, 0.5427, 0.3292], ["O", 0.754, 0.0475, 0.4251], ["Zr", 0.4628, 0.4828, 0.2967], ["O", 0.8283, 0.1947, 0.7251], ["O", 0.662, 0.7461, 0.735], ["Zr", 0.2087, 0.482, 0.504], ["O", 0.4315, 0.2266, 0.6401], ["Zr", 0.3022, 0.9826, 0.4109], ["Zr", 0.3044, 0.3135, 0.6221], ["Mg", 0.2008, 0.5569, 0.7629], ["O", 0.5135, 0.0926, 0.4635], ["Zr", 0.9789, 0.9046, 0.4596], ["O", 0.8393, 0.8229, 0.4002], ["O", 0.4431, 0.9329, 0.374], ["Zr", 0.8885, 0.4391, 0.5433], ["Zr", 0.1798, 0.5773, 0.6301], ["O", 0.8331, 0.574, 0.3785], ["Zr", 0.8981, 0.6704, 0.6367], ["O", 0.9703, 0.4338, 0.3597], ["O", 0.0142, 0.2987, 0.4726], ["Zr", 0.3232, 0.0144, 0.637], ["Zr", 0.8361, 0.7284, 0.3296], ["O", 0.8612, 0.0733, 0.6075], ["Mg", 0.5495, 0.1243, 0.5419], ["O", 0.4677, 0.3173, 0.8235], ["Mg", 0.6221, 0.3938, 0.6379], ["Mg", 0.6379, 0.6762, 0.4201], ["O", 0.9184, 0.6315, 0.2833], ["O", 0.8681, 0.8233, 0.6066], ["O", 0.7605, 0.2366, 0.5615], ["O", 0.0509, 0.4084, 0.5745], ["O", 0.5913, 0.3865, 0.3007], ["O", 0.4089, 0.5306, 0.4959], ["O", 0.3095, 0.4809, 0.8079], ["O", 0.9321, 0.0063, 0.5144], ["Mg", 0.0281, 0.2581, 0.7191], ["Mg", 0.1419, 0.4154, 0.3532], ["O", 0.0145, 0.4271, 0.7985], ["O", 0.0908, 0.8841, 0.669], ["Zr", 0.8746, 0.2466, 0.4124], ["Mg", 0.1208, 0.7956, 0.2959], ["O", 0.2028, 0.0643, 0.7796], ["Zr", 0.0066, 0.0155, 0.6447], ["O", 0.8164, 0.3187, 0.2523], ["Zr", 0.7341, 0.1551, 0.644], ["O", 0.3132, 0.7892, 0.6503], ["O", 0.3915, 0.6542, 0.7221], ["Mg", 0.2776, 0.1575, 0.5232], ["Zr", 0.7397, 0.8752, 0.5574], ["Zr", 0.8811, 0.4149, 0.7406], ["O", 0.704, 0.5829, 0.6779], ["O", 0.7056, 0.7253, 0.5036], ["O", 0.5456, 0.8704, 0.7914], ["O", 0.1939, 0.0839, 0.5972], ["O", 0.0862, 0.9146, 0.8791], ["O", 0.4706, 0.5392, 0.2231], ["O", 0.8151, 0.384, 0.4629], ["O", 0.1038, 0.1937, 0.8824], ["O", 0.0003, 0.9132, 0.2974], ["O", 0.3111, 0.8168, 0.4574], ["O", 0.3348, 0.9434, 0.5614], ["Zr", 0.0038, 0.5899, 0.4186], ["Zr", 0.7971, 0.4217, 0.3124], ["O", 0.1952, 0.5451, 0.4174], ["O", 0.6007, 0.4854, 0.4419], ["O", 0.5828, 0.7693, 0.6123], ["O", 0.1088, 0.2298, 0.7809], ["Zr", 0.557, 0.9336, 0.4469], ["O", 0.283, 0.6685, 0.5514], ["Mg", 0.9902, 0.2027, 0.5441], ["O", 0.5958, 0.93, 0.5274], ["O", 0.4963, 0.2861, 0.5173], ["O", 0.9454, 0.8155, 0.7862], ["O", 0.9206, 1.0, 0.7151], ["O", 0.5081, 0.748, 0.4119], ["Zr", 0.7381, 0.9627, 0.7503], ["O", 0.0771, 0.463, 0.6963], ["O", 0.8305, 0.0001, 0.8277], ["O", 0.7021, 0.2641, 0.3727], ["Zr", 0.1813, 0.7807, 0.5202], ["O", 0.1961, 0.9783, 0.4844], ["O", 0.414, 0.1932, 0.3929], ["O", 0.126, 0.225, 0.6636], ["O", 0.144, 0.7672, 0.3766], ["Mg", 0.1139, 0.3491, 0.8409], ["O", 0.2603, 0.7299, 0.2917], ["O", 0.7675, 0.516, 0.5761], ["O", 0.2942, 0.9985, 0.3093], ["O", 0.2232, 0.7502, 0.7691], ["O", 0.6294, 0.6096, 0.8232], ["Zr", 0.321, 0.3068, 0.7743], ["O", 0.3474, 0.9936, 0.7167], ["O", 0.1243, 0.0239, 0.3979], ["O", 0.065, 0.5643, 0.4942], ["Mg", 0.45, 0.8406, 0.5877], ["Zr", 0.1327, 0.8654, 0.7499], ["Zr", 0.0453, 0.0402, 0.8331], ["O", 0.0165, 0.2118, 0.358], ["H", 0.8373, 0.315, 0.2153], ["H", 0.2853, 0.6876, 0.2633], ["H", 0.4337, 0.4921, 0.1895], ["H", 0.3559, 0.958, 0.3095], ["H", 0.5852, 0.5179, 0.8404], ["H", 0.7791, 0.999, 0.859], ["H", 0.5595, 0.3354, 0.811], ["H", 0.1546, 0.9579, 0.9072]]}, "definitions": "The barrier for holes is the channel's valence edge less the insulator's, and that for electrons is the insulator's conduction edge less the channel's. By our own rule, the glass's valence edge passes over one filled level for every 20 anions, which in oxides usually puts it 0.2 to 0.7 eV under the highest, and with nitrogen can put it further. Its conduction edge passes over up to as many empty levels that are spread over fewer than ten atoms.", "run_times": ["r²SCAN and HSE06 on the channel in our DFT code, 2 runs (3 to 12 atoms): 22 to 28 s each on 16 vCPUs (AMD EPYC, Intel Xeon).", "melt, quench and vibrations of the glass with PET-MAD, 6 runs (108 atoms): 1,157 to 1,258 s each on 4 vCPUs (Intel Xeon).", "r²SCAN relaxation of the glass in our DFT code, 6 runs (108 atoms): 94 to 515 s each on 16 vCPUs (AMD EPYC, Intel Xeon).", "levels of the glass in our DFT code, once with HSE06 and twice with dielectric-dependent PBE0, 6 runs (108 atoms): 250 to 481 s each on 16 vCPUs (AMD EPYC).", "melt and quench of the film with PET-MAD, 16 runs (128 atoms): 1,158 to 2,817 s each on 4 vCPUs (AMD EPYC, Intel Xeon).", "relaxation of the sheet on the film with PET-MAD and D3, 16 runs (164 atoms): 491 to 962 s each on 4 vCPUs (AMD EPYC).", "r²SCAN+rVV10 relaxation of the stack in our DFT code, 16 runs (164 atoms): 63 to 122 s each on 16 vCPUs (AMD EPYC)."]}